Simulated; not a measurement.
{"formula": "Sr3Ni2Zn9", "space_group": "Immm", "property": "relaxed structure and formation energy", "method": {"name": "r²SCAN", "program": "dft", "known_error": "On alloys and other crystals with few anions or none in our tests, it missed measured formation enthalpies by 0.05 eV per atom and volumes by 1.5% on average. Its competing phases and elements may have used any of our builds. Put on one zero, their energies agreed within 0.13 meV per atom in nine of ten, but about one magnetic run in fifty ended in another state."}, "notes": ["The hull is built from a list of measured and predicted phases of these elements, in the same method. Most of those were relaxed by a learned potential and then loosely by DFT, which in a few left the potential's cell as it was.", "In our tests the cohesive energies of 22 transition metals missed by 0.4 eV per atom on average, and a compound carries its elements' errors in proportion.", "The states at the Fermi level are averaged over about 0.1 eV.", "A label such as Sr1 counts that element's sites, in the structure's order.", "The formation energy is relative to fcc Sr (ferromagnetic in r²SCAN, unlike the real metal; the moments lower that metal by about 8 meV per Sr atom), ferromagnetic fcc Ni and hcp Zn.", "Our list of phases has no other structure of this formula, so none was compared."], "structure": {"cell": {"a": 4.273, "b": 10.086, "c": 12.589}, "sites": [["Sr", "2a", 0, 0, 0], ["Sr", "4i", 0, 0, 0.3024], ["Ni", "4h", 0, 0.199, 0.5], ["Zn", "2d", 0.5, 0, 0.5], ["Zn", "8l", 0, 0.2885, 0.1076], ["Zn", "8l", 0, 0.3203, 0.3289]], "relaxed_in": "r²SCAN", "before_relaxation": {"source": "a calculated one from the Alexandria database", "space_group": "Immm", "cell": {"a": 4.302, "b": 9.956, "c": 13.042}, "sites": [["Sr", "2a", 0, 0, 0], ["Sr", "4i", 0, 0, 0.3053], ["Ni", "4h", 0, 0.2023, 0.5], ["Zn", "2d", 0.5, 0, 0.5], ["Zn", "8l", 0, 0.2854, 0.1103], ["Zn", "8l", 0, 0.3417, 0.3375]]}}, "values": {"formation_energy_eV_per_atom": -0.19, "energy_above_hull_meV_per_atom": 69, "cohesive_energy_eV_per_atom": 2.19, "band_gap_eV": 0.0, "states_at_fermi_level_per_eV_per_atom": 0.5, "unenhanced_sommerfeld_coefficient_mJ_per_K2_per_mol_of_atoms": 1.18, "density_g_per_cm3": 5.93, "volume_Å3_per_atom": 19.38, "magnetic_order": "none", "dimensions_of_bonding": 3, "is_polar": false, "nearest_neighbours_Å": {"Ni–Zn": 2.48, "Zn–Zn": 2.53, "Sr–Ni": 3.2, "Sr–Zn": 3.21}, "neighbours": {"Sr1": "12 Zn (4 at 3.21 and 8 at 3.53 Å), 4 Ni at 3.71 Å and 2 Sr at 3.81 Å", "Sr2": "2 Ni at 3.20 Å, 12 Zn (4 at 3.22, 6 at 3.25 and 2 at 3.28 Å) and 1 Sr at 3.81 Å", "Ni": "8 Zn (2 at 2.48, 4 at 2.53 and 2 at 2.93 Å) and 4 Sr (2 at 3.20 and 2 at 3.71 Å)", "Zn1": "4 Zn at 2.53 Å, 4 Ni at 2.93 Å and 4 Sr at 3.28 Å", "Zn2": "5 Zn (3 at 2.53, 1 at 2.71 and 1 at 2.80 Å), 2 Ni at 2.53 Å and 3 Sr (1 at 3.21 and 2 at 3.22 Å)", "Zn3": "1 Ni at 2.48 Å, 3 Zn (2 at 2.53 and 1 at 2.80 Å) and 5 Sr (3 at 3.25 and 2 at 3.53 Å) [2 more Zn at 3.24 Å]"}, "lowest_mixture_of_other_formulas": [{"formula": "SrNi2Zn3", "space_group": "Cmcm", "share_of_atoms": 0.429, "formation_energy_eV_per_atom": -0.267, "structure_is_from": "OQMD"}, {"formula": "SrZn5", "space_group": "Pnma", "share_of_atoms": 0.286, "formation_energy_eV_per_atom": -0.26, "structure_is_from": "the Materials Project"}, {"formula": "SrZn2", "space_group": "Imma", "share_of_atoms": 0.286, "formation_energy_eV_per_atom": -0.246, "structure_is_from": "the Materials Project"}], "energy_above_that_mixture_meV_per_atom": 69}, "notes_on_the_results": {"notes": ["DFT reaches this structure both by itself and after a learned potential has taken the relaxation's first steps. No distortion of lower symmetry was looked for, except any that an order of spins or orbitals brings, so the crystal may be unstable against one.", "No lower state came from starting with parallel or opposed spins."]}, "run_times": {"relaxation_and_ground_state": ["The learned potential PET-OMat, first guess at the structure, which DFT may not use (14 atoms): 10 s on 4 vCPUs (AMD EPYC).", "r²SCAN single point, 5 runs (14 atoms): from 19 s (135 k-points, light settings) to 31 s (40 k-points, spin-polarised) on 4 vCPUs (Intel Xeon), summing to 2.1 min.", "r²SCAN single point, 9 runs: from 6 s (14 atoms, 135 k-points, spin-polarised, light settings) to 52 s (28 atoms, 80 k-points, spin-polarised, light settings) on 16 vCPUs, summing to 3.5 min.", "r²SCAN relaxation, 3 runs (14 atoms): from 16 s (135 k-points, 7 steps) to 31 s (324 k-points, 4 steps) on 16 vCPUs (Intel Xeon), summing to 71 s.", "r²SCAN single point with band energies (14 atoms, 160 k-points, bands at 135 k-points): 13 s on 16 vCPUs (AMD EPYC).", "Together these used 87 vCPU-minutes."]}}